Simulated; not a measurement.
{"material": "amorphous SiO₂/largely crystalline HfO₂ with an oxide layer of 50% Bi and 50% Ca", "family": "dipole layers between amorphous silica and largely crystalline hafnia", "design": {"dopant": "Ca", "codopant": "Bi", "share": 50}, "added_cations_1e14_per_cm2": {"Bi": 3.63, "Ca": 3.63}, "method": "Learned potentials made this structure. NEP89 quenched the two films, and PET-MAD relaxed them, and then, with every mass set to 25 u, melted the middle of the stack at 5000 K, held it at 3200 K for 4.5 ps, cooled it to 1400 K in 9 ps and then to 100 K, and relaxed it. r²SCAN at 500 eV (PAW, Γ point, dipole correction) then relaxed it for up to 12 steps, towards 0.12 eV/Å. Atoms tagged 0 stayed where the potentials put them, and those tagged 2 moved as one body. The undoped stacks' and crystalline oxides' values were calculated beforehand in the DFT code, with the same PAW files. A threshold shift is the vacuum step of a blank, which is the same stack with a layer of HfO₂, less this stack's.", "check_against_measurements": "This method missed its check: for six elements, differences between mean shifts were 0.32 V off, where 0.25 was allowed and predicting no change gives 0.44. That supports a large change's direction, and not its size. The other quantities are unchecked. No measured shift was compared for Bi. No measured shift was compared for Ca.", "limits": "There is no silicon channel, gate metal or fixed charge, and the layer was put at the interface by hand. The potentials have no explicit long-range electrostatics. PET-MAD's energies favour large dipoles more than r²SCAN's do, so it probably exaggerates differences between layers. The slab's free faces can set its gap. The melt's height is fixed by an assumed volume for each oxide, which the added thickness mostly repeats.", "note": "This is one small glass. Its step scatters from glass to glass by 0.6 to 1.2 V, depending on the layer, so only the mean of many is a prediction. A state's shares are as the DFT code divides it among the atoms, and another division would give other shares.", "zero_of_the_shifts": "The blank only adds HfO₂ to HfO₂, which should shift nothing, yet its vacuum step lies 0.26 ± 0.05 V from that of the stack with no layer, for an unknown cause. So the zero of these shifts is unsure by about that much, and those from the blank were mostly more negative than the measured ones.", "threshold_shift_of_all_cells_V": {"mean": -0.897, "standard_error": 0.081, "cells": 127, "mean_from_the_stack_with_no_layer": -0.626}, "r2SCAN": {"vacuum_step_hafnia_less_silica_eV": -0.067, "slab_gap_eV": 2.873, "highest_filled_state_shares": {"O": 0.86, "Si": 0.01, "Hf": 0.04, "Bi": 0.1, "Ca": 0.0}, "lowest_empty_state_shares": {"O": 0.43, "Si": 0.02, "Hf": 0.01, "Bi": 0.53, "Ca": 0.01}, "threshold_shift_V": -1.328, "largest_force_left_eV_per_angstrom": 0.341, "dopants": {"Bi": {"effective_coordination_number": 3.04, "oxygen_bond_angstrom": 2.142, "share_of_its_oxygens_on_Si": 0.62, "share_of_its_oxygens_on_Hf": 0.38}, "Ca": {"effective_coordination_number": 4.85, "oxygen_bond_angstrom": 2.324, "share_of_its_oxygens_on_Si": 0.47, "share_of_its_oxygens_on_Hf": 0.58}}, "Si_O_Si_bridges": 41, "oxygens_on_one_Si": 14, "O_O_bonds": 0}, "structure_from_the_learned_potentials": {"cell_angstrom": [10.5, 10.5, 29.0], "elements": "O O Si O Si O O O O O Si Si O O O O O O O Si O O Si O O O O O Si O O O O Si O Si O Si O O Si O O O Si O O O Si O Si Si Si Si Si O O O O O O O O O Si Si Si Si O Si O Si O O O Hf O O O O O O O Hf Hf O O O O O Hf Hf O O O O O O Hf Hf O O Hf O Hf O O Hf Hf O Hf Hf O O Hf O Hf O O Hf O O O O O O Hf O Hf O O Hf O O O Hf O Hf Hf O O Hf Hf O Bi O O Ca O O O Bi Bi O Ca Bi O Ca O O O Ca", "tags": "111011001000011111000100110010101011101010011011010000000011000001111111212212121112222111212211112111111221122112221222212122221122111211222112111111111111111111", "positions_angstrom": [[2.707, 3.397, 11.772], [10.428, 4.729, 9.66], [2.337, 0.421, 9.405], [2.556, 7.418, 8.644], [1.86, 2.03, 11.876], [6.776, 1.779, 10.622], [2.048, 0.667, 7.817], [3.734, 3.728, 5.884], [1.557, 9.542, 9.799], [0.396, 8.59, 7.6], [4.088, 7.032, 8.294], [5.14, 9.681, 6.765], [4.251, 5.845, 7.207], [1.851, 9.145, 13.931], [2.686, 0.933, 12.758], [0.404, 2.353, 12.489], [0.26, 7.355, 9.966], [1.612, 5.742, 11.539], [7.866, 5.01, 7.495], [4.957, 4.532, 6.568], [5.914, 10.472, 7.967], [8.256, 0.001, 9.166], [1.022, 4.642, 8.458], [4.654, 8.32, 7.504], [6.039, 0.438, 12.706], [6.362, 9.065, 10.19], [7.579, 8.41, 7.796], [7.849, 2.363, 8.234], [9.564, 1.54, 12.052], [9.134, 9.117, 5.723], [9.637, 10.484, 12.256], [1.551, 3.405, 7.546], [6.81, 4.492, 9.797], [1.189, 8.236, 8.948], [0.274, 7.545, 16.481], [0.175, 5.936, 10.749], [6.699, 6.201, 11.647], [7.139, 3.821, 8.314], [5.775, 2.972, 13.008], [9.204, 5.132, 5.352], [2.789, 4.753, 10.922], [6.347, 9.361, 5.69], [3.873, 10.435, 6.092], [2.441, 4.804, 9.336], [8.051, 6.156, 12.602], [7.524, 7.031, 5.608], [8.223, 2.14, 12.831], [1.68, 1.567, 10.326], [2.306, 0.413, 6.234], [3.89, 0.266, 9.841], [7.704, 5.474, 5.946], [7.001, 9.549, 8.79], [0.225, 5.644, 5.739], [2.143, 3.384, 6.004], [7.676, 8.526, 6.17], [5.615, 3.677, 7.785], [6.231, 4.824, 5.54], [2.024, 1.841, 5.5], [5.147, 6.714, 9.477], [9.349, 1.986, 10.475], [0.423, 7.21, 5.283], [0.58, 5.734, 7.333], [1.295, 9.807, 5.568], [1.266, 4.502, 5.175], [0.193, 8.676, 6.008], [5.792, 5.582, 10.446], [9.312, 8.211, 16.469], [8.073, 1.524, 9.63], [9.458, 6.006, 11.786], [6.706, 1.878, 12.261], [1.326, 1.02, 15.05], [2.395, 0.15, 14.229], [9.152, 6.854, 21.99], [7.209, 2.799, 19.631], [7.403, 9.606, 23.764], [5.655, 8.318, 23.384], [3.848, 8.346, 20.062], [2.157, 4.334, 21.801], [5.617, 0.371, 18.134], [3.906, 1.924, 23.823], [2.371, 0.184, 18.019], [7.298, 1.837, 15.754], [8.843, 8.622, 17.955], [9.159, 3.075, 23.389], [0.404, 0.49, 22.29], [5.66, 4.326, 21.804], [0.408, 1.924, 23.818], [5.752, 7.957, 18.448], [2.338, 7.996, 18.145], [8.959, 0.835, 18.141], [9.153, 8.318, 23.383], [0.61, 6.76, 18.484], [3.9, 9.608, 23.758], [7.404, 7.166, 23.811], [5.3, 5.211, 18.18], [3.914, 0.331, 20.147], [7.334, 5.396, 20.099], [0.329, 8.36, 19.649], [7.404, 5.735, 22.284], [4.004, 6.868, 18.645], [9.392, 5.756, 18.221], [8.097, 3.672, 17.498], [5.637, 4.082, 19.795], [3.925, 5.542, 20.227], [2.122, 9.485, 19.643], [3.902, 7.168, 23.81], [3.904, 4.363, 23.756], [2.011, 4.05, 19.652], [3.834, 1.491, 18.398], [0.4, 9.609, 23.755], [3.903, 5.737, 22.284], [8.096, 3.643, 15.45], [3.759, 3.737, 14.872], [7.408, 1.922, 23.825], [3.905, 0.49, 22.296], [0.406, 4.365, 23.752], [7.229, 1.746, 17.847], [5.658, 9.576, 21.806], [2.155, 6.856, 21.986], [5.659, 3.072, 23.391], [2.157, 1.604, 22.002], [10.006, 3.321, 15.545], [5.654, 6.85, 21.994], [0.481, 0.317, 20.178], [2.152, 9.58, 21.8], [9.157, 4.329, 21.801], [2.157, 3.076, 23.386], [5.658, 1.601, 22.009], [5.549, 9.518, 19.684], [0.268, 3.161, 19.237], [9.155, 1.605, 22.005], [7.406, 0.487, 22.297], [2.26, 5.436, 18.209], [0.509, 5.523, 20.179], [8.178, 7.705, 13.14], [2.153, 8.32, 23.38], [4.38, 5.08, 11.137], [9.043, 4.217, 19.459], [0.404, 5.739, 22.279], [7.409, 4.362, 23.759], [9.148, 9.58, 21.804], [9.305, 9.889, 19.546], [3.997, 4.403, 16.739], [0.405, 7.169, 23.806], [0.563, 1.956, 16.796], [3.787, 10.452, 15.039], [8.012, 7.29, 15.934], [10.364, 8.739, 13.116], [7.866, 5.04, 13.724], [5.147, 2.693, 17.34], [9.214, 9.357, 15.251], [5.208, 4.894, 13.845], [4.803, 9.697, 11.388], [7.398, 10.335, 20.152], [5.092, 1.76, 14.994], [7.273, 8.81, 14.654], [6.122, 4.548, 15.668], [7.241, 6.39, 17.882], [2.552, 2.981, 17.531], [3.882, 6.448, 16.416], [3.844, 2.974, 19.809], [2.623, 8.32, 15.947]]}, "structure_after_r2SCAN": {"cell_angstrom": [10.5, 10.5, 29.0], "elements": "O O Si O Si O O O O O Si Si O O O O O O O Si O O Si O O O O O Si O O O O Si O Si O Si O O Si O O O Si O O O Si O Si Si Si Si Si O O O O O O O O O Si Si Si Si O Si O Si O O O Hf O O O O O O O Hf Hf O O O O O Hf Hf O O O O O O Hf Hf O O Hf O Hf O O Hf Hf O Hf Hf O O Hf O Hf O O Hf O O O O O O Hf O Hf O O Hf O O O Hf O Hf Hf O O Hf Hf O Bi O O Ca O O O Bi Bi O Ca Bi O Ca O O O Ca", "tags": "111011001000011111000100110010101011101010011011010000000011000001111111212212121112222111212211112111111221122112221222212122221122111211222112111111111111111111", "positions_angstrom": [[2.589, 3.351, 11.74], [10.41, 4.694, 9.63], [2.301, 0.425, 9.397], [2.556, 7.418, 8.644], [1.767, 1.975, 11.851], [6.716, 1.823, 10.535], [2.048, 0.667, 7.817], [3.734, 3.728, 5.884], [1.548, 9.536, 9.808], [0.396, 8.59, 7.6], [4.088, 7.032, 8.294], [5.14, 9.681, 6.765], [4.251, 5.845, 7.207], [1.941, 8.841, 13.479], [2.629, 0.864, 12.694], [0.315, 2.188, 12.51], [0.26, 7.333, 9.933], [1.556, 5.714, 11.529], [7.866, 5.01, 7.495], [4.957, 4.532, 6.568], [5.914, 10.472, 7.967], [8.252, 0.001, 9.162], [1.022, 4.642, 8.458], [4.654, 8.32, 7.504], [5.802, 0.568, 12.539], [6.335, 9.066, 10.172], [7.579, 8.41, 7.796], [7.849, 2.363, 8.234], [9.401, 1.509, 12.102], [9.134, 9.117, 5.723], [9.189, 10.459, 12.365], [1.551, 3.405, 7.546], [6.783, 4.508, 9.789], [1.189, 8.236, 8.948], [-0.166, 7.019, 15.889], [0.134, 5.912, 10.715], [6.617, 6.153, 11.717], [7.139, 3.821, 8.314], [5.706, 3.151, 12.888], [9.204, 5.132, 5.352], [2.738, 4.725, 10.932], [6.347, 9.361, 5.69], [3.873, 10.435, 6.092], [2.428, 4.805, 9.335], [8.031, 6.136, 12.592], [7.524, 7.031, 5.608], [8.057, 2.225, 12.796], [1.59, 1.547, 10.292], [2.306, 0.413, 6.234], [3.859, 0.303, 9.8], [7.704, 5.474, 5.946], [7.001, 9.549, 8.79], [0.225, 5.644, 5.739], [2.143, 3.384, 6.004], [7.676, 8.526, 6.17], [5.615, 3.677, 7.785], [6.231, 4.824, 5.54], [2.024, 1.841, 5.5], [5.11, 6.69, 9.502], [9.296, 1.95, 10.517], [0.423, 7.21, 5.283], [0.58, 5.734, 7.333], [1.295, 9.807, 5.568], [1.266, 4.502, 5.175], [0.193, 8.676, 6.008], [5.745, 5.552, 10.496], [8.992, 7.901, 16.049], [8.045, 1.522, 9.623], [9.381, 5.99, 11.669], [6.527, 2.007, 12.15], [0.916, 0.415, 14.687], [2.255, -0.152, 14.022], [8.627, 6.402, 21.594], [6.636, 2.352, 19.146], [6.878, 9.155, 23.368], [5.13, 7.866, 22.988], [3.344, 7.894, 19.681], [1.632, 3.883, 21.405], [5.131, -0.069, 17.746], [3.381, 1.472, 23.427], [1.858, -0.379, 17.585], [6.884, 1.407, 15.275], [8.85, 7.999, 17.658], [8.634, 2.624, 22.993], [-0.121, 0.039, 21.894], [5.135, 3.874, 21.408], [-0.117, 1.473, 23.422], [5.265, 7.48, 18.1], [1.786, 7.473, 17.783], [8.297, 0.178, 17.706], [8.628, 7.867, 22.987], [-0.024, 6.4, 18.124], [3.375, 9.157, 23.362], [6.879, 6.715, 23.415], [4.708, 4.738, 17.752], [3.389, -0.098, 19.714], [6.784, 4.929, 19.656], [-0.098, 7.859, 19.493], [6.879, 5.284, 21.888], [3.503, 6.426, 18.295], [8.822, 5.302, 17.8], [7.803, 3.067, 17.076], [5.106, 3.65, 19.399], [3.411, 5.102, 19.837], [1.623, 9.002, 19.279], [3.376, 6.717, 23.414], [3.379, 3.912, 23.36], [1.427, 3.606, 19.292], [3.317, 0.955, 17.877], [-0.125, 9.158, 23.359], [3.378, 5.286, 21.888], [7.847, 3.27, 14.943], [3.463, 3.613, 14.57], [6.883, 1.47, 23.429], [3.38, 0.039, 21.9], [-0.119, 3.913, 23.356], [6.729, 1.302, 17.35], [5.133, 9.125, 21.41], [1.63, 6.405, 21.59], [5.134, 2.621, 22.995], [1.632, 1.153, 21.606], [9.71, 2.818, 15.175], [5.129, 6.399, 21.598], [-0.05, -0.121, 19.75], [1.627, 9.129, 21.404], [8.632, 3.878, 21.405], [1.632, 2.624, 22.99], [5.132, 1.15, 21.613], [5.055, 9.081, 19.292], [-0.272, 2.704, 18.856], [8.63, 1.153, 21.609], [6.881, 0.036, 21.901], [1.769, 4.903, 17.744], [0.036, 5.12, 19.749], [8.189, 7.71, 13.014], [1.628, 7.869, 22.984], [4.315, 5.058, 11.161], [8.454, 3.73, 18.972], [-0.122, 5.288, 21.883], [6.884, 3.911, 23.363], [8.623, 9.128, 21.408], [8.822, 9.387, 19.213], [3.255, 3.895, 16.519], [-0.12, 6.717, 23.41], [0.026, 1.332, 16.429], [3.545, 10.303, 14.974], [7.44, 7.52, 15.6], [10.295, 8.725, 12.942], [8.043, 4.992, 13.677], [4.578, 2.267, 16.819], [9.198, 9.263, 15.114], [4.836, 5.125, 14.08], [4.712, 9.675, 11.312], [6.893, 9.815, 19.786], [4.699, 1.658, 14.508], [7.284, 9.239, 14.234], [6.164, 4.46, 15.473], [6.693, 5.942, 17.255], [1.931, 2.351, 16.977], [3.489, 6.004, 15.915], [3.283, 2.56, 19.212], [2.095, 7.826, 15.6]]}, "run_times": ["melt and quench of 2 cells with the learned potential PET-MAD, 64 runs (162 atoms): 3,067 to 6,773 s each on 4 vCPUs (AMD EPYC, Intel Xeon).", "r²SCAN relaxation, 128 runs (162 atoms): 112 to 903 s each on 16 vCPUs (AMD EPYC, Intel Xeon).", "HSE06 single point, 4 runs (162 atoms): 463 to 796 s each on 16 vCPUs (AMD EPYC)."]}